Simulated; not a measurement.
{"formula": "RbCaBiCl6", "space_group": "P-31c", "property": "band gap", "method": {"name": "HSE06, without phonons or spin–orbit coupling, but for the values that name the coupling", "program": "dft", "known_error": "In our tests on 56 compounds of Tl, Pb or Bi, HSE06 without spin–orbit coupling missed the measured gap by 0.5 eV on average, and was usually too wide."}, "notes": ["HSE06's band edges were sought on its k-mesh, at points where the ground state's bands lie at or near their edges, and where its own levels pointed to a narrower gap. So a place that symmetry doesn't fix is usually taken from those bands, and is only rough.", "The change that spin–orbit coupling makes to the gap is from HSE06 made self-consistent with it.", "In our tests on 16 gaps under 4 eV, HSE06 with the coupling was 0.2 eV narrower than measured on average, and it can be 1 eV narrower in an ionic crystal.", "Coordinates of k are in the reciprocal axes of the conventional cell."], "structure": {"cell": {"a": 7.126, "c": 13.557}, "sites": [["Rb", "2b", 0, 0, 0], ["Ca", "2c", "1/3", "2/3", 0.25], ["Bi", "2d", "2/3", "1/3", 0.25], ["Cl", "12i", 0.0012, 0.3752, 0.6358]], "relaxed_in": "r²SCAN+rVV10", "starting_structure": "a calculated one from the Alexandria database"}, "values": {"band_gap_eV": 5.24, "gap_type": "indirect", "valence_top_at": "M", "conduction_bottom_at": "Γ", "least_direct_gap_eV": 5.33, "least_direct_gap_at": "near k = (0.33, 0.28, 0.33)", "band_gap_with_spin_orbit_eV": 4.0, "gap_type_with_spin_orbit": "direct, or nearly so", "least_direct_gap_with_spin_orbit_eV": 4.0}, "ground_state": {"method": "r²SCAN+rVV10", "program": "dft", "energy_above_hull_meV_per_atom": 26, "band_gap_eV": 4.69, "band_gap_with_spin_orbit_eV": 3.46, "magnetic_order": "none"}, "run_times": {"this_property": ["HSE06 single point with band energies, 2 runs (18 atoms, 12 k-points): 30 s (bands at 2 k-points) and 52 s (bands at 4 k-points) on 16 vCPUs (Intel Xeon).", "HSE06+SOC single point with band energies (18 atoms, 12 k-points, bands at 2 k-points): 3.6 min on 32 vCPUs (Intel Xeon).", "Together these used 2.3 vCPU-hours."]}}